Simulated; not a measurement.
{"molecule": "GeMe3(SMe)", "what": "The cross section and rate for the ionisation of (methanethiolato)trimethylgermane by electrons, with its polarisability, in the gas", "formula": "C4H12GeS", "ligands": {"Me": "methyl", "SMe": "methanethiolato"}, "about": "Each species is calculated as one molecule in vacuum, in its lowest form found. Molecules are chosen to fill series, and some have never been made.", "series": ["The ions of MMe3(SMe), in the gas", "The ions of Ge(SMe)X3, in the gas", "The ions of GeMe3X, in the gas", "The ions of GeMe₄₋ₙ(SMe)ₙ, in the gas"], "method": {"structure": "The lowest form found of the neutral, a singlet, from starts that the learned potential OrbMol-v2 proposed. It was relaxed in ωB97X-D3(BJ), in PySCF.", "cross_section": "The binary-encounter-Bethe (BEB) model of Kim and Rudd (Phys. Rev. A 50, 3954), a formula with no fitted constant, on the binding and kinetic energies of Hartree–Fock orbitals from PySCF 2.15.1. Those are in def2-TZVP. The level with the largest share (96%) of the orbital that ωB97X-D3(BJ)'s ion lacks is moved to ωB97M-V's vertical ionisation energy, as is any that lies above that, and the others keep Hartree–Fock's energies, which are often too deep. The rates depend strongly on those levels, so they're rougher than the peak. It's the total over all the ions that a collision gives, but leaves out excitation followed by autoionisation. Orbitals of like energies are listed together. Atoms beyond Ne have that basis uncontracted, and SBKJC core potentials, after Huo and Kim (Chem. Phys. Lett. 319, 576). Ionisation from those cores is left out.", "on_G₀W₀'s_levels": "The same sum, on ωB97X-D3(BJ)'s orbitals in that basis, with their binding energies from PySCF's G₀W₀ (density-fitted, by analytic continuation), and with no level moved. Each estimates a band of the photoelectron spectrum, without spin–orbit coupling, though beyond about 20 eV a real band often breaks up into satellites. Levels that DFT puts deeper than 40 eV only keep DFT's energies, and are marked so. A level's make-up is Löwdin's, in the free atoms' orbitals.", "dipole_and_polarisability": "ωB97M-V without its VV10 term, in PySCF, with all electrons in x2c-TZVPPall and diffuse functions. The polarisability is the electronic part alone, from the dipole in small static fields."}, "checks_against_measurements": ["On 13 measured peak cross sections of main-group molecules (etchants, CO2 and halides of Si, Ga, Ge and Sn), BEB on Hartree–Fock's levels is off by a mean of 1.54 Å² (20.6%), and it misses the limits that were set beforehand (20% in values, 50% in their differences, and 85% of those with the right sign). Its mean signed error is -9.8%, and its largest is 3.71 Å². Its differences between related molecules are 38% off, and 10 of the 11 that are clearly not zero have the right sign. On those 13, BEB on G₀W₀'s levels is off by 22.7%, and misses the limits too. On 7 more (alcohols, oxides of nitrogen and C2H2), which are too few to judge, the two are off by 12.5% and 20.6%, or 16.1% and 19.5% with a rough value for SiMe4.", "The rates, and the cross sections away from the peak, aren't checked.", "On 240 measured photoelectron bands up to 20 eV, of 50 small closed-shell molecules with no metal (matched in order), G₀W₀ is off by a mean of 0.24 eV (1.6%) and at most 1.0 eV, which passes the limit of 3% that was set beforehand. On 58 measured first bands of closed shells, many with heavy atoms, G₀W₀ is off by a mean of 0.15 eV (1.3%) and at most 0.5 eV, which passes the limit of 3% that was set beforehand. Radicals' aren't checked.", "On 16 measured polarisabilities (of hydrides, halides, three metallocenes and OsO4), ωB97M-V is off by a mean of 0.31 Å³ (3.6%), which passes the limit of 6% that was set beforehand, as do its trends. It had no case like this one, so this counts as unchecked."], "vertical_ionisation_energy_eV": {"ωB97M-V": 8.46, "PBE0-D3(BJ)": 8.28, "r²SCAN-D4": 8.2, "B2GP-PLYP-D3(BJ)": 8.41, "CCSD(T)": 8.52}, "Hartree–Fock_orbitals_[binding_eV,kinetic_eV,electrons]": [[9.1, 21.1, 2, "moved to the ionisation energy"], [10.5, 21.7, 2], [11.5, 26.7, 4], [13.1, 24.8, 2], [14.8, 26.3, 6], [15.3, 24.6, 6], [15.9, 23.8, 4], [17.5, 19.3, 2], [22.8, 22.5, 2], [25.1, 32.9, 4], [26.2, 28.9, 2], [27.8, 22.6, 2], [305.4, 435.9, 8]], "BEB_cross_section_Å²": {"10 eV": 0.395, "12 eV": 1.2, "15 eV": 3.02, "20 eV": 7.45, "30 eV": 13.5, "50 eV": 18.2, "70 eV": 18.9, "100 eV": 18.0, "200 eV": 13.8, "500 eV": 7.9, "1000 eV": 4.74}, "its_peak": {"eV": 68, "Å²": 18.9}, "BEB_rate_coefficient_for_Maxwellian_electrons_m³_per_s": {"kT = 2 eV": {"value": 6.6e-16, "with_the_methods'_highest_and_lowest_ionisation_energies": [6.4e-16, 7.4e-16]}, "kT = 3 eV": {"value": 4.6e-15, "with_the_methods'_highest_and_lowest_ionisation_energies": [4.5e-15, 4.9e-15]}, "kT = 5 eV": {"value": 2.8e-14, "with_the_methods'_highest_and_lowest_ionisation_energies": [2.7e-14, 2.9e-14]}, "kT = 10 eV": {"value": 1.4e-13, "with_the_methods'_highest_and_lowest_ionisation_energies": [1.4e-13, 1.4e-13]}}, "on_G₀W₀'s_levels": {"G₀W₀_levels_[binding_eV,kinetic_eV,electrons,make-up]": [[8.7, 21.6, 2, "84% S 3p"], [10.1, 22.3, 2, "61% S 3p"], [10.8, 27.5, 4, "64% C 2p"], [12.4, 25.4, 2, "39% S 3p, 37% C 2p"], [13.9, 26.9, 6, "59% C 2p, 38% H 1s"], [14.4, 24.8, 6, "59% C 2p, 34% H 1s"], [14.9, 23.9, 4, "57% C 2p, 32% H 1s"], [16.1, 19.9, 2, "45% C 2p, 24% Ge 4s"], [20.0, 24.0, 2, "34% S 3s, 20% H 1s"], [22.1, 33.7, 4, "51% C 2s, 38% H 1s"], [23.0, 29.0, 2, "49% C 2s, 32% H 1s"], [24.0, 22.0, 2, "33% C 2s, 32% S 3s"], [279.5, 435.5, 8, "99% C 1s", "DFT's"]], "BEB_cross_section_Å²": {"10 eV": 0.313, "12 eV": 1.36, "15 eV": 3.64, "20 eV": 8.69, "30 eV": 15.5, "50 eV": 20.3, "70 eV": 20.9, "100 eV": 19.8, "200 eV": 15.1, "500 eV": 8.54, "1000 eV": 5.11}, "its_peak": {"eV": 66, "Å²": 20.9}, "BEB_rate_coefficient_for_Maxwellian_electrons_m³_per_s": {"kT = 2 eV": 7.2e-16, "kT = 3 eV": 5.3e-15, "kT = 5 eV": 3.2e-14, "kT = 10 eV": 1.6e-13}, "agreement": "Its first level, at 8.68 eV, is 3% above ωB97M-V's vertical ionisation energy. Its peak is 11% above that on Hartree–Fock's levels, and its rate at kT = 3 eV is 14% above theirs."}, "in_ωB97M-V": {"dipole_moment_D": 1.86, "mean_polarisability_Å³": 15.5}, "atoms_in_ωB97X-D3(BJ)_Å": "Ge 0.000 0.000 0.000; C -0.383 -0.064 1.906; H 0.549 -0.187 2.479; H -0.874 0.865 2.231; H -1.048 -0.910 2.135; C 1.141 1.518 -0.442; H 0.666 2.458 -0.125; H 2.112 1.422 0.069; H 1.328 1.568 -1.524; C 0.825 -1.656 -0.615; H 1.788 -1.810 -0.103; H 1.014 -1.625 -1.698; H 0.170 -2.513 -0.399; C -1.448 0.285 -2.722; S -1.973 0.249 -0.988; H -0.955 -0.653 -3.012; H -2.350 0.408 -3.337; H -0.774 1.130 -2.921", "run_times": ["ωB97X-D3(BJ) relaxations of a neutral species, with its vibrations, and its single points in four functionals and with spin–orbit coupling, and its ions at that structure, its Hartree–Fock orbitals and its dipole in small fields, in PySCF (18 atoms): 505 s on 8 vCPUs (AMD EPYC).", "ωB97X-D3(BJ) single points of a neutral and its cation, with the neutral's Hartree–Fock orbitals and G0W0 levels, in PySCF (18 atoms): 99 s on 8 vCPUs (Intel Xeon)."]}